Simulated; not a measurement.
{"formula": "NbRh5Ge", "space_group": "P4/mmm", "property": "optical response and colour of a metal", "method": {"name": "r²SCAN", "program": "dft", "known_error": "In our tests on 21 metals, its reflectance near 633 nm missed the measured one by 4 percentage points in the median, but by 19 to 28 in copper, TiN and AuAl₂, and in an earlier test by 38 in VN."}, "notes": ["The spectrum is that of independent particles, without local fields or spin–orbit coupling. The free electrons' damping isn't calculated, but taken as 0.1 eV. The transitions between bands are smeared by 0.1 eV, and their lifetimes, which would smooth peaks and dips, are left out.", "A reflectance is a flat surface's at normal incidence, and the colour is that of its mirror reflection in daylight. They and ε are means over polarisations. The film is free-standing and has that mean ε, and the sunlight is AM1.5G. The sphere is far smaller than the wavelength, and a value for a range is a mean over photon energy. The dip is the lowest clear local minimum from 390 to 750 nm, and its place is only rough.", "The lowest plasmon is taken as the first energy at which ε₁ rises through zero with an ε₂ under 2, or under 5 if that zero is sharp. The strongest peak of energy loss can lie far higher. Over 8 eV ε₁ often grazes zero, so the plasmon can be many eV wide, and another zero could have counted. Its energy hasn't been tested against measurement."], "values": {"unscreened_plasma_energy_of_free_electrons_eV": 4.79, "least_unscreened_plasma_energy_over_polarisations_eV": 4.63, "polarisation_of_plasmon_and_onset": "none, as they are those of the mean ε", "lowest_plasmon_eV": 22.08, "interband_onset_eV": null, "reflectance_percent": {"450 nm": 63, "550 nm": 58, "633 nm": 52, "650 nm": 53}, "permittivity_at_633_nm": {"ε1": 11, "ε2": 25}, "dip_in_reflectance": {"wavelength_nm": 630, "reflectance_percent": 52}, "interband_ε2": {"0.5 eV": 62, "0.75 eV": 46, "1 eV": 38, "1.25 eV": 34, "1.5 eV": 24, "2 eV": 25, "3 eV": 29, "5 eV": 8.5}, "colour_CIELAB": {"L*": 80, "a*": -2, "b*": -6, "C*": 6}, "sunlight_absorbed_by_an_opaque_piece_percent": 39, "daylight_through_a_10_nm_film_percent": 13, "width_of_hyperbolic_range_eV": 0.0, "absorption_of_a_small_sphere_in_water_um2_per_um3": {"400 to 700 nm": 7.4, "700 to 1350 nm": 4.6}, "mean_interband_ε2_from_800_to_2500_nm": 39}, "structure": {"cell": {"a": 3.937, "c": 6.733}, "sites": [["Nb", "1a", 0, 0, 0], ["Rh", "1c", 0.5, 0.5, 0], ["Rh", "4i", 0, 0.5, 0.2775], ["Ge", "1d", 0.5, 0.5, 0.5]], "relaxed_in": "r²SCAN", "starting_structure": "a calculated one from the Alexandria database"}, "ground_state": {"method": "r²SCAN", "program": "dft", "energy_above_hull_meV_per_atom": 46, "magnetic_order": "none"}, "notes_on_the_results": {"notes": ["The free electrons' plasma energy is 4.79 eV (4.6 across c and 5.1 along c). The mean ε₁ first rises through zero at 1.40 eV, but with an ε₂ of 27 that is too damped to count as a plasmon. The lowest zero that is sharp, or has little loss, is the plasmon at 22.08 eV.", "Up to 8 eV, the mean ε₂ of the transitions between bands has a local peak of 41 at 2.5 eV. It is already over 1 at 0.3 eV, the lowest energy that is looked at, so no onset is given. A clear window, in which it stays under 1 just above the plasmon, is looked for only where the plasmon lies under 5 eV.", "At 633 nm, by axis, ε is 11 + 30i across c and 12 + 17i along c. Depending on the polarisation, it reflects 56% across c and 45% along c, a contrast of 10 points by the unrounded values.", "The absorption of a small sphere of it in water has no strong, clear peak between 0.5 and 5 eV, but rises to 61 μm² per μm³ by 5 eV. The sphere's plasmon needs ε₁ near −3.5 and a small ε₂.", "From 0.73 eV to 1.23 eV, ε₁ is negative for one polarisation and positive for another, and that is the widest of several such stretches. But to count as hyperbolic it has to be larger in size than ε₂ in both, and no such range is 0.05 eV wide. Within that stretch it comes nearest at 1.00 eV, where ε is 10 + 46i across c and −29 + 27i along c."]}, "run_times": {"this_property": ["r²SCAN single point with independent-particle optics (7 atoms, 576 k-points, 120 bands, k·p interpolation between the k-points): 49 s on 4 vCPUs (AMD EPYC)."]}}